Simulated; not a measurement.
{"series": "Ions by the loss of X from Ti(NHMe)X3, in the gas", "what_changes": "the ligand X", "about": "These values are gathered from the members' own records, and the series may have further members that aren't given here. A pair of members is compared in the methods that have both. The methods disagree on it if two put it in opposite orders, each by more than any stated margin, and it's otherwise too close to tell if one is within that margin. Signs are counted likewise. A percentage is null where the mean size is within the margin. Agreement between methods doesn't show that they're right.", "quantities": [{"quantity": "the threshold at 0 K of dissociative attachment, with the electron on what is lost, in eV", "methods_and_checks": ["A threshold is the least energy that an electron has to bring for the parts at rest, with no barrier or resonance calculated, and a negative one means that the step gives out energy. Single points in PySCF, in a triple-zeta basis with diffuse functions (quadruple zeta for CCSD(T)), on ωB97X-D3(BJ) structures, with a shared spin–orbit shift and, unless the value is vertical, zero-point energy. A member may never have been made. Each ion has the lowest form that any start reached. Other isomers weren't searched for, and may lie lower. Thresholds of attachment aren't checked against measurements."], "members": [{"member": "e⁻ + TiCl3(NHMe) → TiCl2(NHMe) + Cl⁻ (X = Cl)", "note": "ωB97M-V is 0.39 eV from CCSD(T) for this value, so the main value is unsure.", "ωB97M-V": 0.31, "PBE0-D3(BJ)": 0.52, "r²SCAN-D4": 0.78, "B2GP-PLYP-D3(BJ)": 0.75, "CCSD(T)": 0.7}, {"member": "e⁻ + Ti(NHMe)(NMe2)3 → Ti(NHMe)(NMe2)2 + NMe2⁻ (X = NMe2, dimethylamido)", "ωB97M-V": 2.75, "PBE0-D3(BJ)": 2.82, "r²SCAN-D4": 2.9, "B2GP-PLYP-D3(BJ)": 3.13}, {"member": "e⁻ + Ti(NHMe)(OMe)3 → Ti(NHMe)(OMe)2 + OCH3⁻ (X = OMe, methoxo)", "ωB97M-V": 2.43, "PBE0-D3(BJ)": 2.52, "r²SCAN-D4": 2.71, "B2GP-PLYP-D3(BJ)": 2.72}], "agreement": {"margin": 0.05, "all methods": {"on_each_member's_sign": {"agree": 3, "disagree": 0}, "on_each_pair's_order": {"agree": 3, "disagree": 0}}, "PBE0-D3(BJ) against ωB97M-V": {"on_each_member's_sign": {"agree": 3, "disagree": 0}, "on_each_pair's_order": {"agree": 3, "disagree": 0}, "mean_difference": 0.123, "mean_absolute_difference_as_percent_of_the_mean_size": 6.7, "mean_absolute_difference_in_changes_between_members_as_percent_of_their_mean_size": 5.7}, "r²SCAN-D4 against ωB97M-V": {"on_each_member's_sign": {"agree": 3, "disagree": 0}, "on_each_pair's_order": {"agree": 3, "disagree": 0}, "mean_difference": 0.3, "mean_absolute_difference_as_percent_of_the_mean_size": 16.4, "mean_absolute_difference_in_changes_between_members_as_percent_of_their_mean_size": 13.1}, "B2GP-PLYP-D3(BJ) against ωB97M-V": {"on_each_member's_sign": {"agree": 3, "disagree": 0}, "on_each_pair's_order": {"agree": 3, "disagree": 0}, "mean_difference": 0.37, "mean_absolute_difference_as_percent_of_the_mean_size": 20.2, "mean_absolute_difference_in_changes_between_members_as_percent_of_their_mean_size": 6.1}}}, {"quantity": "the threshold at 0 K of dissociative ionisation, in eV", "methods_and_checks": ["A threshold is the least energy that an electron has to bring for the parts at rest, with no barrier or resonance calculated, and a negative one means that the step gives out energy. Single points in PySCF, in a triple-zeta basis with diffuse functions (quadruple zeta for CCSD(T)), on ωB97X-D3(BJ) structures, with a shared spin–orbit shift and, unless the value is vertical, zero-point energy. A member may never have been made. Each ion has the lowest form that any start reached. Other isomers weren't searched for, and may lie lower. The check that follows covers only the members that are marked as within it. On 16 measured thresholds of dissociative ionisation (of halomethanes, three hydrides and three carbonyls), ωB97M-V is off by a mean of 0.25 eV (2.1%), which passes the limit of 3% that was set beforehand, as do its trends."], "members": [{"member": "e⁻ + TiCl3(NHMe) → TiCl2(NHMe)⁺ + Cl + 2 e⁻ (X = Cl)", "ωB97M-V": 11.86, "PBE0-D3(BJ)": 11.83, "r²SCAN-D4": 11.89, "B2GP-PLYP-D3(BJ)": 11.83, "CCSD(T)": 11.91}, {"member": "e⁻ + Ti(NHMe)(NMe2)3 → Ti(NHMe)(NMe2)2⁺ + NMe2 + 2 e⁻ (X = NMe2, dimethylamido)", "ωB97M-V": 9.05, "PBE0-D3(BJ)": 8.9, "r²SCAN-D4": 8.8, "B2GP-PLYP-D3(BJ)": 9.0}, {"member": "e⁻ + Ti(NHMe)(OMe)3 → Ti(NHMe)(OMe)2⁺ + OCH3 + 2 e⁻ (X = OMe, methoxo)", "ωB97M-V": 10.33, "PBE0-D3(BJ)": 10.2, "r²SCAN-D4": 10.21, "B2GP-PLYP-D3(BJ)": 10.31}], "agreement": {"margin": 0.05, "all methods": {"on_each_member's_sign": {"agree": 3, "disagree": 0}, "on_each_pair's_order": {"agree": 3, "disagree": 0}}, "PBE0-D3(BJ) against ωB97M-V": {"on_each_member's_sign": {"agree": 3, "disagree": 0}, "on_each_pair's_order": {"agree": 3, "disagree": 0}, "mean_difference": -0.103, "mean_absolute_difference_as_percent_of_the_mean_size": 1.0, "mean_absolute_difference_in_changes_between_members_as_percent_of_their_mean_size": 4.3}, "r²SCAN-D4 against ωB97M-V": {"on_each_member's_sign": {"agree": 3, "disagree": 0}, "on_each_pair's_order": {"agree": 3, "disagree": 0}, "mean_difference": -0.113, "mean_absolute_difference_as_percent_of_the_mean_size": 1.3, "mean_absolute_difference_in_changes_between_members_as_percent_of_their_mean_size": 10.0}, "B2GP-PLYP-D3(BJ) against ωB97M-V": {"on_each_member's_sign": {"agree": 3, "disagree": 0}, "on_each_pair's_order": {"agree": 3, "disagree": 0}, "mean_difference": -0.0333, "mean_absolute_difference_as_percent_of_the_mean_size": 0.3, "mean_absolute_difference_in_changes_between_members_as_percent_of_their_mean_size": 1.1}}}, {"quantity": "the threshold at 0 K of dissociative attachment, with the electron on what remains, in eV", "methods_and_checks": ["A threshold is the least energy that an electron has to bring for the parts at rest, with no barrier or resonance calculated, and a negative one means that the step gives out energy. Single points in PySCF, in a triple-zeta basis with diffuse functions (quadruple zeta for CCSD(T)), on ωB97X-D3(BJ) structures, with a shared spin–orbit shift and, unless the value is vertical, zero-point energy. A member may never have been made. Each ion has the lowest form that any start reached. Other isomers weren't searched for, and may lie lower. Thresholds of attachment aren't checked against measurements."], "members": [{"member": "e⁻ + TiCl3(NHMe) → TiCl2(NHMe)⁻ + Cl (X = Cl)", "note": "ωB97M-V is 0.52 eV from CCSD(T) for this value, so the main value is unsure. CCSD(T) is unsure, since its triples move it by 0.87 eV for this value.", "ωB97M-V": 2.65, "PBE0-D3(BJ)": 2.89, "r²SCAN-D4": 3.38, "B2GP-PLYP-D3(BJ)": 3.19, "CCSD(T)": 3.17}, {"member": "e⁻ + Ti(NHMe)(NMe2)3 → Ti(NHMe)(NMe2)2⁻ + NMe2 (X = NMe2, dimethylamido)", "note": "The singlet of Ti(NHMe)(NMe2)2⁻ lies too close to its triplet to be sure of its spin.", "ωB97M-V": 3.26, "PBE0-D3(BJ)": 3.22, "r²SCAN-D4": 3.36, "B2GP-PLYP-D3(BJ)": 3.69}], "agreement": {"margin": 0.05, "all methods": {"on_each_member's_sign": {"agree": 2, "disagree": 0}, "on_each_pair's_order": {"agree": 0, "disagree": 0, "too_close_to_tell": 1}}, "PBE0-D3(BJ) against ωB97M-V": {"on_each_member's_sign": {"agree": 2, "disagree": 0}, "on_each_pair's_order": {"agree": 1, "disagree": 0}, "mean_difference": 0.1, "mean_absolute_difference_as_percent_of_the_mean_size": 4.7, "mean_absolute_difference_in_changes_between_members_as_percent_of_their_mean_size": 45.9}, "r²SCAN-D4 against ωB97M-V": {"on_each_member's_sign": {"agree": 2, "disagree": 0}, "on_each_pair's_order": {"agree": 0, "disagree": 0, "too_close_to_tell": 1}, "mean_difference": 0.415, "mean_absolute_difference_as_percent_of_the_mean_size": 14.0, "mean_absolute_difference_in_changes_between_members_as_percent_of_their_mean_size": 103.3}, "B2GP-PLYP-D3(BJ) against ωB97M-V": {"on_each_member's_sign": {"agree": 2, "disagree": 0}, "on_each_pair's_order": {"agree": 1, "disagree": 0}, "mean_difference": 0.485, "mean_absolute_difference_as_percent_of_the_mean_size": 16.4, "mean_absolute_difference_in_changes_between_members_as_percent_of_their_mean_size": 18.0}}}]}